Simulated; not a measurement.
{"formula": "AcNiOsO6", "space_group": "P312", "property": "refractive index and optical absorption", "method": {"name": "r²SCAN+U by independent particles, moved to HSE06's gap, without excitons, local fields, phonons or spin–orbit coupling", "program": "dft", "known_error": "In our test on PbTe, whose gap spin–orbit coupling nearly closes, this method falsely made it a solar cell of 28% efficiency."}, "notes": ["Spin–orbit coupling, which is left out, may change the gap and this spectrum.", "The onsets share the error of HSE06's gap. In our tests on 44 magnetic insulators of 3d metals, HSE06 missed the measured gap, mostly an edge of absorption, by 0.7 eV on average, and was usually too wide.", "The remaining notes are on the crystal's structure and ground state.", "The ground state's two gaps alone don't show whether spin–orbit coupling has inverted the bands.", "With spin–orbit coupling a gap in r²SCAN+U is usually too narrow, unless the bands are inverted, so it needn't be nearer the real one than the gap without.", "The magnetic orders were compared without spin–orbit coupling, which is strong on Os, and can change which is lowest.", "r²SCAN+U can choose the wrong magnetic order, or give one to a crystal that really has none."], "caution": "Some of these results are doubtful; see the notes after them.", "structure": {"cell": {"a": 5.232, "c": 5.226}, "sites": [["Ni", "1a", 0, 0, 0], ["Ac", "1d", "1/3", "2/3", 0.5], ["Os", "1e", "2/3", "1/3", 0], ["O", "6l", 0.3531, 0.0595, 0.7946]], "relaxed_in": "r²SCAN+U (U = 2.4 eV on Ni)", "starting_structure": "a calculated one from the Alexandria database"}, "values": {"refractive_index_at_long_wavelengths": 2.65, "electronic_permittivity": 7.02, "refractive_index_at_589_nm": 2.81, "refractive_index_at_589_nm_by_polarisation": {"across c": 2.74, "along c": 2.95}, "birefringence_at_long_wavelengths": 0.237, "birefringence_at_589_nm": 0.206, "abbe_number": null, "onset_of_direct_absorption_at_1_per_μm_eV": 1.42, "onset_above_band_gap_eV": 0.13, "onset_of_direct_absorption_at_10_per_μm_eV": 1.51, "direct_absorption_at_589_nm_per_μm": 4.7, "efficiency_of_an_ideal_solar_cell_0.5_μm_thick_by_direct_absorption_percent": 28.8}, "ground_state": {"method": "r²SCAN+U", "program": "dft", "energy_above_hull_meV_per_atom": 24, "magnetic_order": "antiferromagnetic"}, "notes_on_the_results": {"notes": ["Spin–orbit coupling takes much of r²SCAN+U's gap, so this spectrum, which lacks it, may be far from the real one.", "Every transition is moved up by 1.10 eV, which makes the least direct gap 1.41 eV, as in HSE06. The band gap in HSE06 is 1.29 eV, and without phonons nothing is absorbed between the two.", "The transition across r²SCAN+U's least direct gap is forbidden or nearly so: its Kane energy 2|p|²/m is under 0.01 eV. No transition at that point up to 3.0 eV higher has a mean Kane energy of 1 eV. But absorption is strong just above that gap, so the transition across the least direct gap doesn't describe the edge.", "Some polarisation reaches 1 per μm at 1.41 eV, and at 1.62 eV all of them do, a spread of 0.21 eV. By axis, it is first reached at 1.41 eV across c and 1.62 eV along c.", "Up to 8 eV, the mean ε₂, smoothed by 0.1 eV, has 5 peaks, of which the lowest in energy and the most prominent are 5.1 at 1.6 eV, 5.2 at 2.4 eV, 6.0 at 2.9 eV and 7.6 at 3.9 eV.", "Light of 589 nm lies above the direct gap, so the index there is the real part of a complex one, which we haven't tested and which can change fast with the wavelength. The mean index rises by 0.0892 from 656 to 486 nm, for an Abbe number of 20.4, which doesn't count, since the crystal absorbs at or near those wavelengths.", "Sunlight (AM1.5G) offers 36.0 mA/cm² above the band gap of 1.29 eV, of which a film 500 nm thick on a mirror, with no reflection at its front, absorbs 31.6 by direct transitions. With only the radiative loss of a perfect absorber with that gap, a film's efficiency would be 28.8%. That is as uncertain as the absorption near the edge.", "The shift exceeds the gap that it corrects, so the strength of the absorption near the edge is uncertain. Where that absorption is strong, the index is uncertain too, even at long wavelengths. In a magnet one shift for all transitions is crude, and those within an ion's own shell, which colour many such crystals, are missing. If p, d or f levels of Os form a band edge, spin–orbit coupling mixes them, which can brighten a weak or forbidden transition, though not one that parity forbids, and can shrink the spread between polarisations.", "HSE06 can hold up moments and open a false gap in a compound of a 4d or 5d metal that is really a metal, as many ruthenates and molybdates are.", "The remaining notes are on the crystal's structure and ground state.", "The crystal has moments on Os, which has no U, and in our tests on such compounds so narrow a gap in r²SCAN+U was typically a seventh of HSE06's."]}, "run_times": {"this_property": ["HSE06 single point with band energies (18 atoms, 32 k-points, bands at 3 k-points, spin-polarised): 74 s on 32 vCPUs (Intel Xeon).", "r²SCAN+U single point with independent-particle optics, 2 runs (18 atoms, 500 k-points, spin-polarised): 80 s (1 k-point for the optics, 66 empty bands) and 27 min (98 empty bands, k·p interpolation between the k-points) on 16 vCPUs (Intel Xeon).", "Together these used 8.3 vCPU-hours."]}}